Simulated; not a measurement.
{"material": "amorphous HfO₂ on Si₃Ge", "family": "amorphous insulators on silicon, germanium and other cubic channels", "design": {"channel": "Si3Ge", "host": "Hf", "guest": null, "share": 0.5, "nitrogen": 0}, "what": "band alignment of amorphous HfO₂ and Si₃Ge(001), as the mean of 10 stacks", "method": "A stack is periodic, with two abrupt interfaces on Si₃Ge(001), and has no native oxide, interlayer, hydrogen or fixed charge. The insulator has just enough extra anions to take the electrons of the faces' cut bonds. The channel is an unstrained, ordered cell of eight atoms, and not a random alloy. The insulator was melted and quenched between the faces by the learned potential PET-MAD, with every mass set to 25 u, under restraints that keep the channel whole, its back bonds free of anions, the anions apart and the film unpolarised. Then r²SCAN relaxed it for up to about eight steps at one k-point, with the channel's inner planes held, and lined up the two sides by the potentials at their atoms. The insulator's edges are medians over 6 cells of the glass alone, which PET-MAD quenched and r²SCAN relaxed. They are from PBE0 with 1/ε∞ of exact exchange, in one snapshot of PET-MAD's zero-point and 300 K vibrations. The channel's edges are HSE06's at r²SCAN's lattice, with the valence edge raised as spin–orbit coupling raises r²SCAN's. The code is our DFT code, but for the channel's lattice and spin–orbit shift and the glass's ε∞, which are VASP's. The optical permittivity is from r²SCAN in VASP.", "check_against_measurements": {"summary": "This method failed its check, against internal photoemission from one group on 12 channels and photoemission from seven groups on silicon. Between channels, a change in the insulator's conduction edge over the channel's valence edge was 0.68 eV off (root mean square), where 0.5 was allowed and predicting no change gives 0.70. A change of insulator was 0.69 eV off for electrons, against 0.64, and 0.87 for holes, against 0.92. Without silica, both were about twice as far off as predicting no change. Against internal photoemission, the conduction edges of insulators other than silica lay 0.5 eV too low on silicon, on average, and 0.5 eV too high on germanium. Barriers for holes were 0.7 eV too high on average, and Al₂O₃'s and HfO₂'s on silicon 0.9 to 2.3 eV too high. Nine of the alloy channels weren't compared, SiGe among them. The channel's gap, which the barrier for electrons subtracts, is unchecked, as are the density, the permittivity and the bonds.", "properties": {}}, "caveats": ["The potential feels no long-range field, and it sets where the ions near the interface end up, and so the interface's dipole. Melting eight pairs again in r²SCAN moved their mean barriers by up to 0.7 eV, and the standard errors leave that out.", "A stack has a gap if r²SCAN gives it over 0.3 eV at its one k-point. The others are averaged in, and the mean is unsound if they are the majority.", "By our own rule, a cell is partly crystallised if its cations' strongest Bragg peak is over half a perfect crystal's. Glassy ones have 0.15 to 0.4 of it, and some lie between.", "The hybrid's gaps of these glasses can miss those of real films by about 2 eV either way. Silica's is 9.9 eV against a measured 8.9 (Afanas'ev and Stesmans, 2000)."], "against_photoemission": "This very pair wasn't compared. In the check's HfO₂ on Si, the insulator's conduction edge over the channel's valence edge is 0.65 eV below the median of 3 series of measurements (whose values span 0.1 eV), and the barrier for holes is 1.12 eV above the median of 6 series of measurements (whose values span 0.6 eV). This design may miss by another amount.", "percent_of_stacks_with_a_gap": 100.0, "channel_gap_ev": 0.915, "values": {"electron_barrier_ev": 1.704, "hole_barrier_ev": 3.613, "insulator_gap_ev": 6.232, "density_g_cm3": 8.912, "optical_permittivity": 4.128}, "standard_errors_of_sampling": {"electron_barrier_ev": 0.124, "hole_barrier_ev": 0.141, "insulator_gap_ev": 0.142, "density_g_cm3": 0.178, "optical_permittivity": 0.071}, "standard_deviation_between_stacks_ev": 0.346, "with_the_glass_edges_from": {"r2scan": {"electron_barrier_ev": 1.049, "hole_barrier_ev": 2.688}, "hse06": {"electron_barrier_ev": 1.454, "hole_barrier_ev": 3.392}, "dielectric_dependent_pbe0_at_rest": {"electron_barrier_ev": 1.809, "hole_barrier_ev": 3.702}}, "partly_crystallised_but_counted_with_the_rest": {"stacks": "0 of 10", "cells_of_the_glass": "0 of 6"}, "definitions": "The barrier for holes is the channel's valence edge less the insulator's, and that for electrons is the insulator's conduction edge less the channel's. By our own rule, the glass's valence edge passes over one filled level for every 20 anions, which in oxides usually puts it 0.2 to 0.7 eV under the highest, and with nitrogen can put it further. Its conduction edge passes over up to as many empty levels that are spread over fewer than ten atoms.", "run_times": ["r²SCAN and HSE06 on the channel's crystal in our DFT code (8 atoms): 120 s on 16 vCPUs (Intel Xeon).", "melt, quench and vibrations of the glass with PET-MAD, 6 runs (99 atoms): 858 to 1,550 s each on 4 vCPUs (AMD EPYC, Intel Xeon).", "r²SCAN relaxation of the glass in our DFT code, 6 runs (99 atoms): 121 to 575 s each on 16 vCPUs (AMD EPYC, Intel Xeon).", "levels of the glass in our DFT code, once with HSE06 and twice with dielectric-dependent PBE0, 6 runs (99 atoms): 457 to 883 s each on 16 vCPUs (AMD EPYC, Intel Xeon).", "melt and quench of the insulator on the channel with PET-MAD, 10 runs (218 atoms): 655 to 1,223 s each on 16 vCPUs (AMD EPYC, Intel Xeon).", "r²SCAN relaxation of the stack in our DFT code, 10 runs (218 atoms): 172 to 884 s each on 16 vCPUs (AMD EPYC, Intel Xeon)."]}